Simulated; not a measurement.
{"formula": "Cs2PdICl3", "space_group": "Amm2", "property": "spin–orbit splittings at the band edges", "method": {"name": "r²SCAN with spin–orbit coupling", "program": "dft", "known_error": "In our tests on 11 semiconductors with no atom heavier than tellurium, r²SCAN's split-off energies were typically 5% under the measured ones (in Carrier and Wei, arXiv:cond-mat/0403409), while its gaps are usually too narrow, and its spin splittings have had only one test against measurement (Sakano et al., arXiv:1205.3005)."}, "notes": ["The bands, and so the gap, were made self-consistent with spin–orbit coupling, with no atom moved.", "Coordinates of k are in the reciprocal axes of the conventional cell.", "The remaining notes are on the crystal's structure and ground state.", "In our tests on compounds of Rh, Ir, Pd, Pt or Au with oxygen or a halogen, the gap in r²SCAN+rVV10 was typically 30 to 50% narrower than HSE06's, which may itself be too wide."], "caution": "Some of these results are doubtful; see the notes after them.", "structure": {"cell": {"a": 4.72, "b": 11.359, "c": 9.925}, "sites": [["Cs", "4d", 0, 0.2261, 0], ["Pd", "2b", 0.5, 0, 0.2581], ["I", "2b", 0.5, 0, 0.5205], ["Cl", "2b", 0.5, 0, 0.0195], ["Cl", "4e", 0.5, 0.2042, 0.256]], "relaxed_in": "r²SCAN+rVV10", "starting_structure": "a calculated one, made by putting other elements into a structure from the Materials Project or the Crystallography Open Database and relaxing it with the learned potential PET-OMat"}, "values": {"r²SCAN_gap_without_the_coupling_eV": 1.51, "r²SCAN_gap_with_the_coupling_eV": 1.41, "valence_top_at": "zone-boundary point k = (0, 1, 0)", "conduction_bottom_at": "zone-boundary point k = (0, 1, 0)", "valence_spin_splitting_meV": 0, "valence_spin_splitting_coefficient_α_eV_Å": 0.05, "conduction_spin_splitting_meV": 0, "conduction_spin_splitting_coefficient_α_eV_Å": 0.05}, "ground_state": {"method": "r²SCAN+rVV10", "program": "dft", "energy_above_hull_meV_per_atom": 28, "magnetic_order": "none"}, "notes_on_the_results": {"notes": ["r²SCAN's gap with the coupling, 1.41 eV, is well under HSE06's with spin–orbit coupling, 2.37, which can make the spin splittings many times too large.", "Without the coupling, the valence edge at the zone-boundary point k = (0, 1, 0) has three levels within 361 meV. With it, the second pair of levels there lies 419 meV lower than the first, and the third 547 meV lower. The closest fit to one threefold level has a split-off energy of 339 meV, with the reverse of the coupling's sign in p orbitals. That doesn't count as a value, since levels so far apart may be unrelated, and fit by chance.", "Without the coupling, the conduction edge isn't a threefold level that lies clear of the other bands, so it gets no split-off energy.", "Spins at the valence edge: the band's two branches lie within 1 meV of each other. Near the zone-boundary point k = (0, 1, 0) they part by 2αk, with a linear coefficient α of 0.05 eV Å along [1 0 0], under 0.05 along [0 1 0], and next to nothing at right angles to both. The spins turn the opposite way to k as k goes round the point, in Dresselhaus's pattern. Their component along any one axis makes up at most 79% of their squared length, with each direction of k weighted by its splitting squared. Rashba's pattern makes up 9% of the spins' squared length, with the same weights.", "Spins at the conduction edge: the band's two branches lie within 1 meV of each other. Near the zone-boundary point k = (0, 1, 0) they part by 2αk, with a linear coefficient α of 0.05 eV Å along [0 1 0] and next to nothing across it. The spins keep mostly to one axis, along [1 0 0]. Their component along it makes up 96% of their squared length, with each direction of k weighted by its splitting squared. Rashba's pattern makes up 30% of the spins' squared length, with the same weights."]}, "run_times": {"this_property": ["r²SCAN single point, 2 runs (7 atoms): 9 s (32 k-points) and 19 s (144 k-points) on 4 vCPUs (Intel Xeon).", "r²SCAN single point with band energies, 2 runs (7 atoms, 32 k-points): 11 s (bands at 4 k-points) and 19 s (bands at 59 k-points) on 4 vCPUs (Intel Xeon).", "r²SCAN+SOC single point with band energies (7 atoms, 32 k-points, with a search for the band edges over many further k-points): 40 s on 16 vCPUs (Intel Xeon).", "Together these used 15 vCPU-minutes."]}}